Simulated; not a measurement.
{"formula": "Cs3As", "space_group": "P6_3cm", "property": "relaxed structure and ground state", "method": {"name": "PBEsol", "program": "VASP 6.6.1", "in_general": "The crystal is relaxed with density functional theory in VASP, a plane-wave PAW code, using PBEsol, a GGA functional, with spin. DFT starts from a learned potential's guess (PET-MAD or PET-OMat) where that lies near the starting structure, and from the starting structure too where the guess goes far. A few collinear magnetic orders are tried wherever a moment survives, and the relaxation keeps the starting symmetry unless such an order lowers it. All this is at 0 K, for perfectly ordered crystals, without zero-point energy, spin–orbit coupling, a Hubbard U or long-range dispersion forces. VASP gives the energies, forces and stresses, and our own optimiser moves the atoms and the cell, with the stress corrected for the finite cutoff."}, "values": {"volume_Å3_per_atom": 45.16, "density_g_per_cm3": 4.35, "formation_energy_eV_per_atom": -0.306, "band_gap_eV": 0.0, "magnetic_order": "none"}, "structure": {"cell": {"a": 10.636, "c": 11.063}, "sites": [["Cs", "2a", 0, 0, 0], ["Cs", "4b", "1/3", "2/3", 0.1303], ["Cs", "6c", 0.2898, 0, 0.2448], ["Cs", "6c", 0.3706, 0, 0.9138], ["As", "6c", 0.3271, 0, 0.5788]], "relaxed_in": "PBEsol", "starting_structure": "a measured one from the Crystallography Open Database", "before_relaxation": {"space_group": "P6_3cm", "cell": {"a": 10.783, "c": 11.147}, "sites": [["Cs", "2a", 0, 0, 0], ["Cs", "4b", "1/3", "2/3", 0.1258], ["Cs", "6c", 0.2957, 0, 0.2427], ["Cs", "6c", 0.3669, 0, 0.9112], ["As", "6c", 0.3284, 0, 0.5773]]}}, "measured": ["Measured at an unlisted temperature: a = 10.783 Å and c = 11.147 Å (Hirt and Deiseroth, Zeitschrift für Kristallographie - New Crystal Structures 218, 6, 2003; COD 8100296). The relaxed volume is 3.4% smaller. In the measured cell, the relaxed fractional coordinates put every atom within 0.07 Å of its measured place."], "notes_on_the_results": {"notes": ["Relaxed Cs₃As: space group P6_3cm, 24 atoms in the primitive cell, 45.16 Å³ per atom, 4.35 g/cm³", "Neighbours: Cs1 has 3 As at 3.59 Å [CsAs₃, with angles of 114°]. Cs2 has 3 As at 3.62 Å [CsAs₃, with angles of 118°]. Cs3 has 4 As (1 at 3.72, 2 at 3.78 and 1 at 4.47 Å) and 8 Cs at 3.76 to 4.18 Å [CsAs₄ tetrahedron, uneven bonds, angles 97 to 121°]. Cs4 has 4 As (1 at 3.70, 1 at 3.73 and 2 at 4.15 Å) and 7 Cs at 3.76 to 4.13 Å [CsAs₄ tetrahedron, uneven bonds, angles 93 to 127°]. As has 11 Cs at 3.59 to 4.47 Å.", "Formation energy: −0.306 eV per atom, from bcc Cs (space group Im-3m) and grey As (space group R-3m).", "Magnetism: no moments survive from a start with parallel spins.", "Band gap (PBEsol): none, or under 0.05 eV, as the valence and conduction bands touch or nearly do. The density of states at the Fermi level, averaged over about 0.1 eV, is 0.03 per eV per atom."]}, "run_times": {"this_calculation": ["VASP, PBEsol single point (24 atoms, 2×2×2 k-mesh, spin-polarised, light settings): 2.4 min on 32 vCPUs (Intel Xeon).", "The learned potential PET-OMat, finite-difference Hessian to precondition DFT's relaxation, 2 runs (24 atoms): 9 to 11 s each on 4 vCPUs (AMD EPYC).", "VASP, PBEsol relaxation, 2 runs (24 atoms): 7.9 min (3×3×3 k-mesh, 4 steps) and 9.2 min (4×4×4 k-mesh, 3 steps) on 32 vCPUs (Intel Xeon).", "VASP, PBEsol single point with band energies (24 atoms, 4×4×4 k-mesh, bands at 111 k-points): 19 min on 32 vCPUs (Intel Xeon).", "Together these used 20 vCPU-hours."]}}